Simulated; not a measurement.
{"formula": "MgRuF6", "space_group": "R-3", "property": "electronic permittivity and Born charges", "method": {"name": "HSE06 perturbation theory, with the ions held, on the structure from r²SCAN, in its magnetic order and averaged over that order's domains", "program": "dft", "known_error": "In our tests of HSE06 on 15 magnetic insulators, beside four in which it gave no value or didn't finish, the electronic permittivity was typically 6% from the measured one, and no crystal's mean error was much over 10%, except in two compounds of Eu, whose values were 20 and 51% too high, but no tested crystal had a moment on a 4d or 5d metal."}, "notes": ["The indices and the reflectance, at normal incidence, hold well below the gap and above the vibrations, and the polarisability is by Clausius and Mossotti's relation. A single permittivity is a mean over directions, and the single index and the reflectance follow from the mean electronic permittivity. The principal indices are listed lowest first, and the birefringence is their spread.", "Tensors have x along a and y in the plane of a and b, and a Born tensor is that of the atom at its site's listed position, with a row for each direction of the field.", "The structure's stability wasn't tested in HSE06.", "The remaining notes are on the crystal's structure and ground state.", "r²SCAN can choose the wrong magnetic order, or give one to a crystal that really has none."], "caution": "Some of these results are doubtful; see the notes after them.", "values": {"electronic_permittivity": 2.39, "refractive_index": 1.54, "principal_refractive_indices": [1.541, 1.541, 1.553], "birefringence": 0.012, "reflectance_below_the_gap": 0.046, "electronic_polarisability_Å3_per_formula_unit": 7.56, "electronic_permittivity_tensor": [[2.37, 0, 0], [0, 2.37, 0], [0, 0, 2.41]], "born_charges_e": [{"site": "Mg", "mean": 2.49, "tensor": [[2.4, -0.46, 0], [0.46, 2.4, 0], [0, 0, 2.68]]}, {"site": "Ru", "mean": 3.88, "tensor": [[3.88, 0.14, 0], [-0.14, 3.88, 0], [0, 0, 3.89]]}, {"site": "F", "mean": -1.06, "tensor": [[-1.05, -0.42, 0.52], [-0.53, -1.05, 0.53], [0.53, 0.48, -1.09]]}]}, "structure": {"cell": {"a": 5.036, "c": 13.68}, "sites": [["Mg", "3a", 0, 0, 0], ["Ru", "3b", 0, 0, 0.5], ["F", "18f", 0.0075, 0.378, 0.2493]], "relaxed_in": "r²SCAN", "starting_structure": "a calculated one, made by putting other elements into a structure from the Materials Project or the Crystallography Open Database and relaxing it with the learned potential PET-OMat"}, "ground_state": {"method": "r²SCAN", "program": "dft", "energy_above_hull_meV_per_atom": 0, "magnetic_order": "antiferromagnetic", "kind_of_order_is_decided_in_this_method": false}, "notes_on_the_results": {"notes": ["Where the gap without exact exchange is narrow or closed, as it is here, HSE06's electronic permittivity can be far off.", "The remaining notes are on the crystal's structure and ground state.", "The magnetic order is undecided, since the lowest states are too close to rank with confidence.", "A distortion to a lower symmetry strains the crystal by up to 1.0% and shifts atoms by up to 0.03 Å, which is averaged out in the structure that is given.", "Without a U, the gap in r²SCAN of a compound with moments on an open d shell can be several times too narrow.", "The ground state leaves out spin–orbit coupling, which is strong on Ru, and can change or remove the moments, and with them the order and any gap."]}, "run_times": {"this_property": ["HSE06 single point (16 atoms, 48 k-points, spin-polarised): 60 s on 16 vCPUs (AMD EPYC).", "HSE06 DFPT permittivity and Born charges with their ground state (16 atoms, 48 k-points, further k-points of its own for the field's response, spin-polarised): 6.5 min on 32 vCPUs (AMD EPYC).", "Together these used 3.7 vCPU-hours."]}}